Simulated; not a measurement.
{"subject": "Diffusion of one Ti adatom at a B step (with a triangular microfacet) of Hf(0001)", "series": ["Adatoms at a B step (with a triangular microfacet) of Hf(0001), in which the adatom changes", "Ti adatoms at a B step (with a triangular microfacet) of metals' close-packed faces, in which the substrate's metal changes"], "substrate": "The cell has Hf₁₀₈ and one adatom, in 9.48 × 22.45 Å at 90°, and is 26.1 Å high. It was cut from the hcp crystal (a = 3.160 Å in PBEsol, and r²SCAN+rVV10's c/a of 1.577), with close-packed rows along x, and its lowest 54 atoms are held. The slab is the vicinal (1 0 -1 8) face, whose straight steps have no kinks and lie only four or five rows apart. The clean slab was relaxed in each semilocal method, also from one random shake, which found nothing lower by over 0.02 eV. No other reconstruction was tried, whatever the real face does.", "method": {"PBEsol": "Plane-wave PAW in the DFT code, with a cutoff of 420 eV (the middle of a smooth one), 4 × 2 k-points shifted off Γ, Gaussian smearing of 0.15 eV extrapolated to zero, and a dipole correction. Spin is collinear, with a free moment. Each site and saddle is converged to 0.03 eV/Å on DFT's own forces, and each saddle's DFT curvature along its path is negative or nearly zero, unless a doubt says otherwise. Forces had an SCF tolerance of 1e-6 eV an atom, which is looser than the default. Each energy had the default, and the program's search for lower electronic states. In a magnetic slab that search keeps the order of the slab's moments.", "r²SCAN+rVV10": "Converged in the same way at its own lattice constant (+0.8%), with a cutoff of 450 eV. PBEsol's points didn't give its barriers, so it had a search of its own, from those paths.", "RPBE": "Converged in the same way at its own lattice constant (+2.3%), with a cutoff of 420 eV. PBEsol's points didn't give its barriers, so it had a search of its own, from those paths.", "search": "The learned potential PET-MAD-S v1.6.0, corrected to this case's 30 PBEsol points, proposed the structures. From 23 unlike places it found 6 sites and traced 3 paths between sites, and 4 exchanges with one surface atom, of which DFT followed the lowest if it came within about 0.6 eV of the hops. Every energy here is DFT's, but which sites a saddle joins, and the stability of each point in other directions, rest on that corrected potential.", "left_out": "The energies have no zero-point or thermal part, and no spin–orbit coupling. The cell is neutral, and the surface has no defects but those named."}, "known_errors": ["Against 5 measured barriers along steps, r²SCAN+rVV10's median error is 35% (0.27 eV), and against 10 measured Ehrlich–Schwoebel barriers it is 0.15 eV (120% of their mean size), with 0.68 eV the worst. PBEsol's are 39% and 136%, and RPBE's 30% and 98%. Always guessing the median measured value would err by 18% and 0.05 eV (44%), so both miss our marks. It was noticed afterwards that one measured descent probably counts from a trap at the step's brink. Counted so, r²SCAN+rVV10's median error falls to 0.10 eV (85%), which still misses. Real steps have kinks, at which descent can be easier. On flat faces, mostly of metals, r²SCAN+rVV10's barriers have a median error of 26% against 87 measurements, which misses our mark of 20%.", "Against 26 measured adsorption energies of metal atoms, nearly all on metals, r²SCAN+rVV10's median error is 26% (0.53 eV; always guessing the measured median gives 15%), and it binds too strongly in 21. That misses our mark of 10%.", "A harder search from other starts, begun on another potential, was made for 7 random cases of this sort (1 slower one had not ended, and may do worse). It changed none of 27 barriers by over 0.03 eV, and 1 more had a value in only one of the searches. Rearranged structures are only met by chance, and it met one over 0.1 eV below the usual search's lowest in none of those cases.", "In 4 random cases at steps, one more layer with a finer k-mesh and more vacuum changed barriers by a mean of 0.02 eV (4% of their mean size) and at most 0.05 eV, and adsorption energies by a mean of 0.01 eV (1% or less of their mean size) and at most 0.01 eV. It changed one case's Ehrlich–Schwoebel barriers by more, from +0.09 to -0.06 eV by a hop, and from -0.07 to -0.16 by exchange. Wider terraces weren't tried. "], "meanings": "An adsorption energy is from the clean slab and the free atom, and is negative where the atom binds. The terrace's hop runs along the step, between the first and second rows behind the edge's own. A barrier for descending counts from the lowest site at the brink, or from the terrace's if the brink has none. An Ehrlich–Schwoebel barrier is the descent's saddle less that of the terrace's hop. In an exchange the adatom takes the place of an atom of the edge, and pushes it out to the step's foot. Exchange on the terrace and along the foot isn't covered, though on some (100) faces it is the terrace's easier move.", "doubts": ["Some of these results are doubtful; see the notes after them."], "energies_eV": {"barrier for hopping along the step's foot": {"PBEsol": 0.023, "r²SCAN+rVV10": 0.089, "RPBE": 0.075}, "barrier for descending by a hop": {"PBEsol": 1.196, "r²SCAN+rVV10": 1.221, "RPBE": 1.109}, "barrier for descending by exchange": {"PBEsol": 0.183, "r²SCAN+rVV10": 0.498, "RPBE": 0.317}, "adsorption energy at the step's foot": {"PBEsol": -5.392, "r²SCAN+rVV10": -4.648, "RPBE": -4.47}}, "not_found": ["PBEsol has no barrier for hopping on the terrace, as its search found no stable site or no path for that.", "r²SCAN+rVV10 has no barrier for hopping on the terrace, as its search found no stable site or no path for that.", "RPBE has no barrier for hopping on the terrace, as its search found no stable site or no path for that."], "agreement_between_methods": ["The barrier for hopping along the step's foot spans 0.066 eV among these 3 methods, or 106% of their mean size.", "The adsorption energy at the step's foot spans 0.922 eV among these 3 methods, or 19% of their mean size.", "Of descent by a hop and descent by exchange, descent by exchange is lower in PBEsol, r²SCAN+rVV10 and RPBE.", "They agree on the sign of each energy that more than one of them gives."], "rates_per_second": {"about": "At 25, 100, 250 and 400 °C, for crossing one copy of that saddle from the site that its barrier counts from, by transition-state theory with no tunnelling or recrossing. Every method takes PBEsol's prefactors, which treat the adatom alone, on a held slab, as a quantum harmonic oscillator. The prefactors haven't been checked against measurements, and an error of 0.1 eV in a barrier changes a rate 49-fold at 25 °C and 5.6-fold at 400 °C.", "hopping along the step's foot": {"prefactor": "2.3e12, 2.3e12, 2.3e12, 2.3e12 (from vibrations of 2.0, 4.9 and 6.3 THz at the site, and 4.6 and 5.8 THz across the saddle)", "note": "The barrier is under 3 kT from 25 °C in PBEsol and RPBE, and from 100 °C in r²SCAN+rVV10. The motion is then no longer by separate hops, and the rate is only a scale.", "PBEsol": "9.5e11, 1.1e12, 1.4e12, 1.5e12", "r²SCAN+rVV10": "7.3e10, 1.4e11, 3.2e11, 4.9e11", "RPBE": "1.3e11, 2.2e11, 4.3e11, 6.3e11", "fastest_over_slowest": "13, 7.8, 4.3, 3.1"}, "descending by a hop": {"prefactor": "1.6e12, 1.6e12, 1.6e12, 1.6e12 (from vibrations of 1.8, 2.7 and 5.8 THz at the site, and 3.6 and 4.7 THz across the saddle)", "PBEsol": "1.0e-8, 1.1e-4, 4.9e0, 1.8e3", "r²SCAN+rVV10": "3.8e-9, 5.3e-5, 2.8e0, 1.2e3", "RPBE": "2.9e-7, 1.7e-3, 3.4e1, 8.1e3", "fastest_over_slowest": "78, 33, 12, 6.9"}, "descending by exchange": {"prefactor": "2.3e12, 2.3e12, 2.3e12, 2.3e12 (assumed to be that for hopping along the step's foot, so these rates may be tenfold off or more)", "PBEsol": "1.9e9, 7.8e9, 4.0e10, 9.8e10", "r²SCAN+rVV10": "8.9e3, 4.3e5, 3.7e7, 4.3e8", "RPBE": "1.0e7, 1.2e8, 2.0e9, 9.7e9", "fastest_over_slowest": "2.1e5, 1.8e4, 1.1e3, 2.3e2"}}, "sites_and_saddles_in_PBEsol": {"site at the brink": {"nearest_neighbours_A": "1 Hf at 2.57, 1 Hf at 2.75", "distance_beyond_the_edge's_row_A": -1.5, "height_over_the_edge's_row_A": 2.04, "most_displaced_atom_of_the_slab": "Hf, by 0.22 Å", "adatom's_Hirshfeld_moment_muB": 1.43, "cell's_moment_muB": 2.12, "change_in_the_work_function_eV": -0.17, "atoms_around_the_adatom_A": "Ti 0.00 0.00 0.00; Hf 0.68 -0.71 -2.38; Hf -0.90 2.00 -1.66; Hf 2.12 1.84 -1.57; Hf -2.40 -0.60 -2.07; Hf 3.81 -0.64 -2.08"}, "saddle of the descent by a hop": {"nearest_neighbours_A": "2 Hf at 2.62", "distance_beyond_the_edge's_row_A": 1.06, "height_over_the_edge's_row_A": 1.64, "most_displaced_atom_of_the_slab": "Hf, by 0.12 Å", "adatom's_Hirshfeld_moment_muB": 1.93, "cell's_moment_muB": 2.61, "change_in_the_work_function_eV": -0.15, "adatom's_rough_share_of_the_motion_along_the_path": 0.9, "atoms_around_the_adatom_A": "Ti 0.00 0.00 0.00; Hf 1.67 -0.66 -1.90; Hf -1.68 -0.66 -1.90; Hf 0.00 -3.23 -2.28; Hf 0.00 0.73 -3.91; Hf 1.58 3.33 -3.27; Hf -1.59 3.33 -3.27"}, "saddle of the descent by exchange": {"nearest_neighbours_A": "1 Hf at 2.58, 2 Hf at 2.80", "distance_beyond_the_edge's_row_A": -1.05, "height_over_the_edge's_row_A": 1.48, "most_displaced_atom_of_the_slab": "Hf, by 0.95 Å, with its neighbours 1 Ti at 2.58, 2 Hf at 2.83, 2 Hf at 2.94, 1 Hf at 3.12 Å", "adatom's_Hirshfeld_moment_muB": 0.97, "cell's_moment_muB": 1.4, "change_in_the_work_function_eV": -0.11, "adatom's_rough_share_of_the_motion_along_the_path": 0.2, "atoms_around_the_adatom_A": "Ti 0.00 0.00 0.00; Hf 0.00 2.30 -1.18; Hf -1.67 -1.47 -1.71; Hf 1.66 -1.47 -1.71; Hf 2.74 1.21 -1.18; Hf -2.74 1.22 -1.19; Hf 0.00 0.18 -3.48"}, "site at the step's foot": {"nearest_neighbours_A": "1 Hf at 2.66, 1 Hf at 2.68, 1 Hf at 2.77, 1 Hf at 3.14", "distance_beyond_the_edge's_row_A": 2.43, "height_over_the_edge's_row_A": -0.28, "most_displaced_atom_of_the_slab": "Hf, by 0.26 Å", "adatom's_Hirshfeld_moment_muB": 0.0, "change_in_the_work_function_eV": -0.03, "atoms_around_the_adatom_A": "Ti 0.00 0.00 0.00; Hf -0.54 1.75 -1.94; Hf -0.48 -2.63 -0.21; Hf 1.00 -1.03 -2.37; Hf -2.03 -0.98 -2.19; Hf 2.52 1.54 -1.67; Hf 2.55 -2.33 -0.22"}, "saddle along the step's foot": {"nearest_neighbours_A": "1 Hf at 2.73, 1 Hf at 2.77, 1 Hf at 2.81, 1 Hf at 3.06, 1 Hf at 3.13", "distance_beyond_the_edge's_row_A": 2.49, "height_over_the_edge's_row_A": -0.22, "most_displaced_atom_of_the_slab": "Hf, by 0.16 Å", "adatom's_Hirshfeld_moment_muB": 0.85, "cell's_moment_muB": 1.16, "change_in_the_work_function_eV": -0.02, "adatom's_rough_share_of_the_motion_along_the_path": 0.74, "atoms_around_the_adatom_A": "Ti 0.00 0.00 0.00; Hf 0.43 -1.10 -2.46; Hf -1.13 1.64 -1.93; Hf -1.07 -2.58 -0.30; Hf 1.95 1.52 -1.80; Hf 1.95 -2.42 -0.30; Hf -2.69 -1.07 -2.31"}}, "clean_surface": {"work_function_eV": {"PBEsol": 4.03, "r²SCAN+rVV10": 4.02, "RPBE": 3.82}, "largest_Hirshfeld_moment_of_an_atom_muB": {"PBEsol": 0.0, "r²SCAN+rVV10": 0.84, "RPBE": 0.0}}, "free_atom": {"moment_muB": {"PBEsol": 4.0, "r²SCAN+rVV10": 4.0, "RPBE": 3.7}, "note": "Each is that method's lowest state, while the real atom has 2 unpaired electrons (by ASE's table)."}, "notes_on_the_results": {"doubts": ["The methods give the adatom unlike spins at its lowest site, with 0.0 μB in PBEsol, 1.8 μB in r²SCAN+rVV10 and 1.4 μB in RPBE.", "The clean slab is magnetic in r²SCAN+rVV10 (up to 0.84 μB on an atom), but not in PBEsol and RPBE. That magnetism may be an error of the functional, which its values then carry."]}, "run_times": ["r²SCAN+rVV10 relaxation of a bulk metal in the DFT code (2 atoms): 16 s on 8 vCPUs (AMD EPYC).", "r²SCAN+rVV10 relaxation of a clean slab (108 atoms): 656 s on one H100.", "PBEsol relaxation of a bulk metal in the DFT code (2 atoms): 10 s on 8 vCPUs (AMD EPYC).", "PBEsol relaxation of a clean slab, 2 runs (108 atoms): 37 to 56 s each on one H100.", "search for sites and paths on the learned potential PET-MAD-S v1.6.0 (109 atoms): 452 s on 8 vCPUs (AMD EPYC).", "PBEsol single points that steer the search in the DFT code, 6 runs (109 atoms): 22 to 44 s each on one H100.", "search for sites and paths on the learned potential PET-MAD-S v1.6.0, corrected to the DFT points so far, 13 runs (109 atoms): 227 to 1,264 s each on 8 vCPUs (AMD EPYC, Intel Xeon).", "PBEsol points that settle a minimum, and its search for lower states, in the DFT code, 3 runs (109 atoms): 77 to 132 s each on one H100.", "PBEsol points that settle a saddle, and its search for lower states, in the DFT code, 4 runs (109 atoms): 89 to 127 s each on one H100.", "PBEsol single point of a clean slab, with the search for lower states, in the DFT code (108 atoms): 53 s on one H100.", "PBEsol states of a free atom in the DFT code (1 atoms): 24 s on 8 vCPUs (AMD EPYC).", "PBEsol single points for the adatom's vibrations in the DFT code, 4 runs (109 atoms): 49 to 98 s each on one H100.", "r²SCAN+rVV10 single point of a clean slab, with the search for lower states, in the DFT code (108 atoms): 179 s on one H100.", "r²SCAN+rVV10 states of a free atom in the DFT code (1 atoms): 146 s on 8 vCPUs (AMD EPYC).", "r²SCAN+rVV10 points that settle a minimum, and its search for lower states, in the DFT code, 4 runs (109 atoms): 247 to 486 s each on one H100.", "r²SCAN+rVV10 points that settle a saddle, and its search for lower states, in the DFT code, 4 runs (109 atoms): 343 to 576 s each on one H100.", "r²SCAN+rVV10 single points that steer the search in the DFT code (109 atoms): 234 s on one H100.", "RPBE relaxation of a bulk metal in the DFT code (2 atoms): 22 s on 8 vCPUs (AMD EPYC).", "RPBE relaxation of a clean slab, 2 runs (108 atoms): 85 to 247 s each on one H100.", "RPBE single point of a clean slab, with the search for lower states, in the DFT code (108 atoms): 235 s on one H100.", "RPBE states of a free atom in the DFT code (1 atoms): 65 s on 8 vCPUs (AMD EPYC).", "RPBE points that settle a minimum, and its search for lower states, in the DFT code, 2 runs (109 atoms): 181 to 307 s each on one H100.", "RPBE points that settle a saddle, and its search for lower states, in the DFT code, 5 runs (109 atoms): 92 to 303 s each on one H100.", "RPBE single points that steer the search in the DFT code (109 atoms): 41 s on one H100."]}